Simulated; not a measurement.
{"formula": "Ti5Fe4Ag", "space_group": "P4/mmm", "property": "magnetocrystalline anisotropy and orbital moments", "method": {"name": "r²SCAN with spin–orbit coupling, in the projected form, by second variation, summed by tetrahedra", "program": "dft", "known_error": "On 20 ferromagnetic metals in our tests, given their measured structures and orders, it had the measured easy direction for 16 and the anisotropy constant within a factor of two for 10, but another order can reverse its sign. r²SCAN has no unique form for spins that can tilt. On 60 random magnets with small cells, in the DFT code but with smearing, older PAW data and coarser k-meshes, the spin–orbit part in its multicollinear form, which we trust less, differed from the projected form's by a median of 21%, and had the other sign for 6. In the projected form, second variation came within 10% of self-consistent runs for 56 of the 58 of those that had both."}, "notes": ["In the calculated order, spins are parallel out to 6.67 Å, and opposed in all of the Fe2–Fe2 pairs at 6.81 Å and in none of the Fe1–Fe1 pairs at 7.28 Å. An element's sites are numbered as they come in the structure. The real crystal's pattern can be another.", "The anisotropy is for 0 K, and includes the dipolar energy. We haven't tested the orbital moments against measurements.", "The remaining notes are on the crystal's structure and ground state.", "r²SCAN puts the magnetic metals Cr, Fe and Co too low in energy beside many of their compounds, so one that has been made can seem unstable, most of all where that element is among its competing phases.", "r²SCAN can give a metal moments that are too large, or that the real one lacks, and can choose the wrong order."], "structure": {"cell": {"a": 2.975, "c": 15.791}, "sites": [["Ti", "1a", 0, 0, 0], ["Ti", "2g", 0, 0, 0.1865], ["Ti", "2g", 0, 0, 0.3733], ["Fe", "2h", 0.5, 0.5, 0.094], ["Fe", "2h", 0.5, 0.5, 0.2845], ["Ag", "1d", 0.5, 0.5, 0.5]], "relaxed_in": "r²SCAN", "starting_structure": "a calculated one from the Alexandria database"}, "values": {"anisotropy_constant_MJ_per_m3": -0.16, "anisotropy_energy_meV_per_magnetic_atom": -0.034, "easy_plane_at_right_angles_to": "c", "direction_is_clear_of_the_k_point_error": true, "orbital_moments_μB": {"spins along c": {"Ti1": -0.014, "Ti2": -0.015, "Ti3": -0.014, "Fe1": 0.021, "Fe2": 0.029}, "spins along a": {"Ti1": -0.014, "Ti2": -0.015, "Ti3": -0.012, "Fe1": 0.021, "Fe2": 0.028}}}, "ground_state": {"method": "r²SCAN", "program": "dft", "energy_above_hull_meV_per_atom": 36, "magnetic_order": "antiferromagnetic"}, "notes_on_the_results": {"notes": ["Spin–orbit coupling is added to the collinear state by second variation. In r²SCAN the spin moments within atomic spheres are Ti1 ±0.62, Ti2 ±0.66, Ti3 ±0.53, Fe1 ±1.17, Fe2 ±1.60 μB. The magnetic atoms are taken to be those of Fe1 and Fe2.", "The spins lie in the plane at right angles to c. Along c they cost 0.0338 meV per magnetic atom more, so K = −0.155 MJ/m³, to within about 0.003 from the k-points and how they are summed.", "In meV per magnetic atom, the energy along a less that along c is made of −0.0277 from spin–orbit coupling in second variation with smearing, −0.0015 from removing the smearing and −0.0046 from the dipolar fields between the atoms (without a sample's shape). Half the change in each element's spin–orbit energy is Ti +0.0027, Fe −0.0250, Ag −0.0053. That splits what two elements cause together equally between them, and would add up to the first part if second order were exact.", "Orbital moments are means over a site's atoms, projected on orthogonalised (Löwdin) atomic orbitals, in second variation, and positive where parallel to the atom's spin.", "The dipolar part is summed over the spin density of the run without spin–orbit coupling. It leaves out each atom's field on itself, taking an atom to be all the points that lie nearest to it. With touching spheres as the atoms, it would be −0.0048 meV per magnetic atom, in place of −0.0046.", "In its projected form, r²SCAN sees the spin density only along the direction that is being tested, so a tilt of the spins away from that direction has no exchange field.", "The finest k-mesh has 1,296 points. The directions' energies are summed on it by tetrahedra, which have no smearing but converge more slowly with the k-mesh. The density, the spin and orbital moments and the elements' shares have a Gaussian smearing of 0.1 eV. The PAW data and the cutoff, of 561 eV, are the defaults of the DFT code."]}, "run_times": {"this_property": ["r²SCAN single point (20 atoms, 162 k-points, spin-polarised): 64 s on 8 vCPUs (Intel Xeon).", "NumPy and SciPy, dipolar sum over the spin density: 12 s on 8 vCPUs (Intel Xeon).", "r²SCAN single point with force-theorem magnetic anisotropy, continued from the converged state, 2 runs (20 atoms, 162 k-points, spin-polarised): 2.8 min and 8.8 min (1,296-point k-mesh for the non-self-consistent bands) on 8 vCPUs (Intel Xeon).", "Together these used 1.7 vCPU-hours."]}}